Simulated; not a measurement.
{"formula": "Zr3N2", "space_group": "Immm", "property": "optical response and colour of a metal", "method": {"name": "r²SCAN", "program": "dft", "known_error": "In our tests on 21 metals, its reflectance near 633 nm missed the measured one by 4 percentage points in the median, but by 19 to 28 in copper, TiN and AuAl₂, and in an earlier test by 38 in VN."}, "notes": ["The spectrum is that of independent particles, without local fields or spin–orbit coupling. The free electrons' damping isn't calculated, but taken as 0.1 eV. The transitions between bands are smeared by 0.1 eV, and their lifetimes, which would smooth peaks and dips, are left out.", "A reflectance is a flat surface's at normal incidence, and the colour is that of its mirror reflection in daylight. They and ε are means over polarisations. The film is free-standing and has that mean ε, and the sunlight is AM1.5G. The sphere is far smaller than the wavelength, and a value for a range is a mean over photon energy.", "The lowest plasmon is taken as the first energy at which ε₁ rises through zero with an ε₂ under 2, or under 5 if that zero is sharp. The strongest peak of energy loss can lie far higher. Over 8 eV ε₁ often grazes zero, so the plasmon can be many eV wide, and another zero could have counted. Its energy hasn't been tested against measurement."], "structure": {"cell": {"a": 3.277, "b": 4.512, "c": 9.909}, "sites": [["Zr", "2a", 0, 0, 0], ["Zr", "4i", 0, 0, 0.3195], ["N", "4j", 0.5, 0, 0.1632]], "relaxed_in": "r²SCAN", "starting_structure": "a calculated one from the Open Quantum Materials Database"}, "values": {"unscreened_plasma_energy_of_free_electrons_eV": 4.31, "least_unscreened_plasma_energy_over_polarisations_eV": 3.39, "polarisation_of_plasmon_and_onset": "along a", "lowest_plasmon_eV": 14.78, "interband_onset_eV": null, "reflectance_percent": {"450 nm": 53, "550 nm": 56, "633 nm": 58, "650 nm": 57}, "permittivity_at_633_nm": {"ε1": -1.3, "ε2": 25}, "interband_ε2": {"0.5 eV": 34, "0.75 eV": 22, "1 eV": 22, "1.25 eV": 22, "1.5 eV": 24, "2 eV": 24, "3 eV": 10, "5 eV": 4.9}, "plasmonic_quality_−ε1/ε2_at_633_nm": 0.05, "colour_CIELAB": {"L*": 80, "a*": 0, "b*": 4, "C*": 4}, "sunlight_absorbed_by_an_opaque_piece_percent": 43, "daylight_through_a_10_nm_film_percent": 23, "width_of_hyperbolic_range_eV": 0.0, "absorption_of_a_small_sphere_in_water_um2_per_um3": {"400 to 700 nm": 17, "700 to 1350 nm": 5.2}, "mean_interband_ε2_from_800_to_2500_nm": 23}, "ground_state": {"method": "r²SCAN", "program": "dft", "energy_above_hull_meV_per_atom": 9, "magnetic_order": "none"}, "notes_on_the_results": {"notes": ["The free electrons' plasma energy is 4.31 eV (5.5 along a, 3.7 along b and 3.4 along c). The plasmon is given for light polarised along a, where the crystal conducts best. That polarisation's ε₁ first rises through zero at 1.39 eV, but with an ε₂ of 18 that is too damped to count as a plasmon. The lowest zero that is sharp, or has little loss, is the plasmon at 14.78 eV.", "Up to 8 eV, the mean ε₂ of the transitions between bands has local peaks of 26 at 1.8 eV and 7.8 at 5.9 eV. For light polarised along a, the ε₂ of the transitions between bands is already over 1 at 0.3 eV, the lowest energy that is looked at, so no onset is given. A clear window, in which it stays under 1 just above the plasmon, is looked for only where the plasmon lies under 5 eV.", "At 633 nm, by axis, ε is −1.1 + 19i along a, −3.2 + 33i along b and 0.32 + 23i along c. Depending on the polarisation, it reflects 54% along a, 63% along b and 56% along c, a contrast of 9 points.", "Between 0.5 and 5 eV, a small sphere of it in water absorbs with its most prominent peak at 4.37 eV, where its cross-section for each volume is 62 μm² per μm³ and ε is −0.24 + 5.2i for the polarisation that absorbs most. The sphere's plasmon needs ε₁ near −3.5 and a small ε₂.", "From 6.05 eV to 6.73 eV, ε₁ is negative for one polarisation and positive for another, and that is the widest of several such stretches. But to count as hyperbolic it has to be larger in size than ε₂ in both, and no such range is 0.05 eV wide. Within that stretch it comes nearest at 6.25 eV, where ε is 0.59 + 7.6i along a, −1.1 + 6.6i along b and 1.1 + 6.6i along c."]}, "run_times": {"this_property": ["r²SCAN single point with independent-particle optics (5 atoms, 960 k-points, 39 empty bands): 13 min on 4 vCPUs (AMD EPYC)."]}}